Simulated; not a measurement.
{"formula": "Y2AuZn7", "space_group": "P-4m2", "property": "optical response and colour of a metal", "method": {"name": "r²SCAN", "program": "dft", "known_error": "In our tests on 21 metals, its reflectance near 633 nm missed the measured one by 4 percentage points in the median, but by 19 to 28 in copper, TiN and AuAl₂, and in an earlier test by 38 in VN."}, "notes": ["The spectrum is that of independent particles, without local fields or spin–orbit coupling. The free electrons' damping isn't calculated, but taken as 0.1 eV. The transitions between bands are smeared by 0.1 eV, and their lifetimes, which would smooth peaks and dips, are left out.", "A reflectance is a flat surface's at normal incidence, and the colour is that of its mirror reflection in daylight. They and ε are means over polarisations. The film is free-standing and has that mean ε, and the sunlight is AM1.5G. The sphere is far smaller than the wavelength, and a value for a range is a mean over photon energy. The dip is the lowest clear local minimum from 390 to 750 nm, and its place is only rough.", "The lowest plasmon is taken as the first energy at which ε₁ rises through zero with an ε₂ under 2, or under 5 if that zero is sharp. The strongest peak of energy loss can lie far higher. Over 8 eV ε₁ often grazes zero, so the plasmon can be many eV wide, and another zero could have counted. Its energy hasn't been tested against measurement."], "structure": {"cell": {"a": 4.128, "c": 10.576}, "sites": [["Y", "2g", 0, 0.5, 0.2554], ["Au", "1a", 0, 0, 0], ["Zn", "1b", 0.5, 0.5, 0], ["Zn", "1c", 0.5, 0.5, 0.5], ["Zn", "1d", 0, 0, 0.5], ["Zn", "2g", 0, 0.5, 0.6309], ["Zn", "2g", 0, 0.5, 0.8571]], "relaxed_in": "r²SCAN", "starting_structure": "a calculated one from the Alexandria database"}, "values": {"unscreened_plasma_energy_of_free_electrons_eV": 5.96, "least_unscreened_plasma_energy_over_polarisations_eV": 5.31, "polarisation_of_plasmon_and_onset": "across c", "lowest_plasmon_eV": 12.75, "interband_onset_eV": null, "reflectance_percent": {"450 nm": 39, "550 nm": 61, "633 nm": 72, "650 nm": 74}, "permittivity_at_633_nm": {"ε1": -11, "ε2": 8.3}, "dip_in_reflectance": {"wavelength_nm": 400, "reflectance_percent": 37}, "interband_ε2": {"0.5 eV": 89, "0.75 eV": 46, "1 eV": 29, "1.25 eV": 20, "1.5 eV": 12, "2 eV": 7.6, "3 eV": 8.3, "5 eV": 7.8}, "plasmonic_quality_−ε1/ε2_at_633_nm": 1.3, "colour_CIELAB": {"L*": 82, "a*": 4, "b*": 22, "C*": 22}, "sunlight_absorbed_by_an_opaque_piece_percent": 29, "daylight_through_a_10_nm_film_percent": 47, "width_of_hyperbolic_range_eV": 0.0, "absorption_of_a_small_sphere_in_water_um2_per_um3": {"400 to 700 nm": 28, "700 to 1350 nm": 3.1}, "mean_interband_ε2_from_800_to_2500_nm": 35}, "ground_state": {"method": "r²SCAN", "program": "dft", "energy_above_hull_meV_per_atom": 47, "magnetic_order": "none"}, "notes_on_the_results": {"notes": ["The free electrons' plasma energy is 5.96 eV (6.3 across c and 5.3 along c). The plasmon is given for light polarised across c, where the crystal conducts best. That polarisation's ε₁ first rises through zero at 2.84 eV, but with an ε₂ of 7.6 that is too damped to count as a plasmon. The lowest zero that is sharp, or has little loss, is the plasmon at 12.75 eV.", "Up to 8 eV, the mean ε₂ of the transitions between bands has a local peak of 12 at 3.8 eV. For light polarised across c, the ε₂ of the transitions between bands is already over 1 at 0.3 eV, the lowest energy that is looked at, so no onset is given. A clear window, in which it stays under 1 just above the plasmon, is looked for only where the plasmon lies under 5 eV.", "Between 0.5 and 5 eV, a small sphere of it in water absorbs with its most prominent peak at 2.39 eV, where its cross-section for each volume is 39 μm² per μm³ and ε is −1.9 + 5.3i for the polarisation that absorbs most. By 5 eV that cross-section has risen further, to 68. The sphere's plasmon needs ε₁ near −3.5 and a small ε₂.", "From 3.70 eV to 4.13 eV, ε₁ is negative for one polarisation and positive for another, and that is the widest of several such stretches. But to count as hyperbolic it has to be larger in size than ε₂ in both, and no such range is 0.05 eV wide. Within that stretch it comes nearest at 3.79 eV, where ε is −1.2 + 12i across c and 1.0 + 11i along c."]}, "run_times": {"this_property": ["r²SCAN single point with independent-particle optics (10 atoms, 324 k-points, 162-point k-mesh for the optics, 130 bands, k·p interpolation between the k-points): 91 s on 4 vCPUs (AMD EPYC)."]}}